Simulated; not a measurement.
{"formula": "EuZn11", "space_group": "I4_1/amd", "property": "altermagnetism and spin splitting", "method": {"name": "r²SCAN", "program": "dft", "known_error": "Its classing of a given order agreed with a second analysis for all 137 antiferromagnets in our tests, so it is as sure as the calculated order and structure."}, "notes": ["These values belong to the calculated collinear order, which may well not be the real one, and another order would have others.", "In the calculated order, spins are opposed in all of the Eu–Eu pairs at 5.53 Å and in none at 6.77 Å. The real crystal's pattern can be another.", "The remaining notes are on the crystal's structure and ground state.", "r²SCAN puts Eu's filled 4f levels too high, which narrows the gap of a compound of divalent Eu or closes it, and its volume can be 5% too small.", "r²SCAN can choose the wrong magnetic order in a metal."], "caution": "The crystal's structure or ground state is in some doubt; see the notes after the results.", "structure": {"origin_choice": 2, "cell": {"a": 10.522, "c": 6.765}, "sites": [["Eu", "4a", 0, 0.75, 0.125], ["Zn", "4b", 0, 0.25, 0.375], ["Zn", "8d", 0, 0, 0.5], ["Zn", "32i", 0.1222, 0.0436, 0.1796]], "relaxed_in": "r²SCAN", "starting_structure": "a calculated one from the Materials Project"}, "values": {"is_altermagnet": false, "largest_spin_moment_within_a_sphere_μB": 6.81}, "ground_state": {"method": "r²SCAN", "program": "dft", "energy_above_hull_meV_per_atom": 0, "magnetic_order": "antiferromagnetic", "kind_of_order_is_decided_in_this_method": false}, "notes_on_the_results": {"notes": ["It isn't an altermagnet, since an inversion takes one spin's atoms to the other's, which makes the two spins' bands the same at every k-point. None of the orders that were searched is one.", "The remaining notes are on the crystal's structure and ground state.", "The magnetic order is undecided, since the lowest states are too close to rank with confidence."]}}